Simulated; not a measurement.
{"formula": "Ca6N3H2", "space_group": "C2/m", "property": "magnetic ground state among collinear orders", "method": {"name": "r²SCAN", "program": "dft", "known_error": "On insulators without a U in our tests, it told rightly whether a magnet has a net moment or is an antiferromagnet in 124 of 135, missed measured ordered moments by 0.4 μB on average, and gave an order to 9 of 22 that really have none."}, "notes": ["The moments are spins alone, and a site's is that within a sphere whose radius is about 0.4 of its atom's shortest bond.", "A label such as Ca1 counts that element's sites, in the structure's order."], "caution": "Some of these results are doubtful; see the notes after them.", "values": {"magnetic_order": "antiferromagnetic", "kind_of_order_is_decided_in_this_method": true, "net_moment_μB_per_formula_unit": 0.0, "site_moments_μB": {"Ca1": [0.01, -0.01], "Ca2": [0.01, -0.01], "N1": [0.02, -0.02], "N2": [0.01, -0.01]}, "list_of_orders": [{"order": "the ground state's order (spins opposed in all of the Ca1–N1 pairs at 2.38 Å, 1/4 of the Ca2–Ca2 pairs at 3.22 Å, none of the Ca1–Ca1 pairs at 4.75 Å, half of the Ca1–Ca2 pairs at 4.80 Å and half of the Ca2–Ca2 pairs at 4.85 Å)", "energy_meV_per_magnetic_atom": -1.0}, {"order": "spins opposed in all of the Ca2–Ca2 pairs at 3.22 Å, all of the Ca1–Ca1 pairs at 4.75 Å, all of the Ca1–Ca2 pairs at 4.80 Å and all of the Ca2–Ca2 pairs at 4.85 Å", "energy_meV_per_magnetic_atom": -0.8}, {"order": "spins opposed in 1/3 of the N1–N2 pairs at 3.58 Å", "energy_meV_per_magnetic_atom": -0.5}, {"order": "parallel spins", "energy_meV_per_magnetic_atom": 0}]}, "structure": {"cell": {"a": 6.195, "b": 10.726, "c": 6.254, "beta": 109.26}, "sites": [["Ca", "4i", 0.2596, 0, 0.7925], ["Ca", "8j", 0.2346, 0.169, 0.2112], ["N", "2a", 0, 0, 0], ["N", "4g", 0, 0.3333, 0], ["H", "4h", 0, 0.1674, 0.5]], "relaxed_in": "r²SCAN", "starting_structure": "a calculated one from the Alexandria database"}, "ground_state": {"method": "r²SCAN", "program": "dft", "energy_above_hull_meV_per_atom": 17}, "notes_on_the_results": {"notes": ["By their coarse meshes of k-points, the list's energies can be several meV off.", "Spins are opposed in all of the Ca1–N1 pairs at 2.38 Å and in none of the Ca2–N1 pairs at 2.42 Å. Each spin is spread over several atoms or lies between them. The spin density's absolute value adds up to 0.92 μB per formula unit, and the moments within atomic spheres, without their signs, to 0.12. The state that counts as parallel spins has a net moment of 1.00 μB per formula unit.", "This is the lowest state found from 12 collinear starts. The list's distances and energies, per magnetic atom, are from rougher runs with fewer k-points, on the structure relaxed from parallel spins. With the two compared states relaxed and with the full k-points, this state lies 1.0 meV per magnetic atom below parallel spins. Most of the moment lies outside the spheres of the atoms that count as magnetic, so these energies aren't couplings between those atoms' spins. The list leaves out the starts that lost their opposed spins, or that were compared only on other k-points, and some higher states. The atoms that count as magnetic here are all of the Ca and 1/3 of the N."]}}